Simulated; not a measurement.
{"formula": "Cu2MgSn3S8", "space_group": "R-3m", "property": "Mössbauer parameters", "of": {"nucleus": "119Sn"}, "method": {"name": "r²SCAN", "program": "dft", "known_error": "In our tests its isomer shifts missed 27 measured ones by 0.12 mm/s on average, and its splittings were typically a quarter off, and too large for tin(II)."}, "notes": ["The parameters are for atoms at rest. Velocities are for the γ ray of 23.87 keV. The splitting has the sign of eQVzz, for the excited level's tabulated quadrupole moment Q of −132 mb (Stone, IAEA, INDC(NDS)-0833, 2021).", "The isomer shift is against CaSnO₃ or SnO₂, from the density at the nucleus by a straight line that is fitted to the measured shifts of 27 sites. How well it ranks similar crystals hasn't been tested.", "Spin–orbit coupling is left out, which can move the gradients at and beside Sn. In our tests it moved some heavy elements' by next to nothing, and Bi's in Bi₂Se₃ by over half.", "The remaining notes are on the crystal's structure and ground state.", "r²SCAN puts Cu's and Ag's filled d levels too high, so such a compound's gap is typically 0.6 to 1.1 eV too narrow, and can close."], "caution": "The crystal's structure or ground state is in some doubt; see the notes after the results.", "structure": {"cell": {"a": 7.408, "c": 17.951}, "sites": [["Cu", "6c", 0, 0, 0.388], ["Mg", "3a", 0, 0, 0], ["Sn", "9d", 0.5, 0, 0.5], ["S", "6c", 0, 0, 0.2509], ["S", "18h", 0.1606, 0.8394, 0.0849]], "relaxed_in": "r²SCAN", "starting_structure": "a guess, made by putting other elements into another crystal's structure, and relaxing or resizing it with learned potentials"}, "values": {"sites": {"Sn": {"isomer_shift_mm_per_s": 1.28, "quadrupole_splitting_mm_per_s": -0.43, "Vzz_1e21_V_per_m2": 5.2, "asymmetry": 0.06, "Vzz_axis": "towards a neighbouring S"}}}, "ground_state": {"method": "r²SCAN", "program": "dft", "energy_above_hull_meV_per_atom": 0, "magnetic_order": "none"}, "notes_on_the_results": {"notes": ["By Löwdin's projections, Sn's valence shell holds 1.21 s and 1.98 p electrons, of which the p orbital along the axis of Vzz holds 0.64 electrons, and the two across it 0.67 each on average. These counts move charge from anions to cations, so they compare only between sites with like neighbours, and to about 0.03 electron. In our tests an imbalance of under 0.2 electron followed the gradient poorly. In a few test crystals an s electron was worth about +3.6 mm/s of shift, and a p electron −0.4.", "The remaining notes are on the crystal's structure and ground state.", "The crystal's relaxation moved far from the starting structure."]}, "run_times": {"this_property": ["r²SCAN single point with electric field gradients (14 atoms, 5×5×5 k-mesh): 20 s on 4 vCPUs (Intel Xeon).", "r²SCAN single point (14 atoms, 5×5×5 k-mesh): 27 s on 4 vCPUs (Intel Xeon).", "Together these used 3.1 vCPU-minutes."]}}